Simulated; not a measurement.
{"formula": "Nb2CAs", "space_group": "P6_3/mmc", "property": "relaxed structure and ground state", "method": {"name": "OFR2", "program": "VASP 6.6.1", "in_general": "The crystal is relaxed with density functional theory in VASP, a plane-wave PAW code, using OFR2, a meta-GGA functional that takes the density's Laplacian in place of the orbitals' kinetic energy, with spin. DFT starts from a learned potential's guess (PET-MAD or PET-OMat) where that lies near the starting structure, and from the starting structure too where the guess goes far. A few collinear magnetic orders are tried wherever a moment survives, and the relaxation keeps the starting symmetry unless such an order lowers it. All this is at 0 K, for perfectly ordered crystals, without zero-point energy, spin–orbit coupling, a Hubbard U or long-range dispersion forces. VASP gives the energies, forces and stresses, and our own optimiser moves the atoms and the cell, with the stress corrected for the finite cutoff. In our tests 14 of 17 magnets with up to four atoms gave a result, for 4 to 38 core-hours each, and most larger ones hadn't after three hours on 16 CPUs. Its stress missed its energy's slope by enough to move the volumes of elemental H, Mn and Fe by 4 to 5%, and its forces on Zr were noisy by up to 0.08 eV/Å. Two elements that it doesn't take here converged in it to energies that seem too low by over 0.1 eV per atom, and a compound could do the same.", "caveats": ["In our tests this functional took one or more elements, which it isn't run on, to energies that seem too low by over 0.1 eV per atom. A compound could do the same."]}, "values": {"volume_Å3_per_atom": 14.26, "density_g_per_cm3": 7.94, "formation_energy_eV_per_atom": -0.764, "band_gap_eV": 0.0, "magnetic_order": "none"}, "structure": {"cell": {"a": 3.334, "c": 11.85}, "sites": [["Nb", "4f", "1/3", "2/3", 0.5947], ["C", "2a", 0, 0, 0], ["As", "2c", "1/3", "2/3", 0.25]], "relaxed_in": "OFR2", "starting_structure": "a calculated one from the Materials Project", "before_relaxation": {"space_group": "P6_3/mmc", "cell": {"a": 3.357, "c": 11.932}, "sites": [["Nb", "4f", "1/3", "2/3", 0.5947], ["C", "2a", 0, 0, 0], ["As", "2c", "1/3", "2/3", 0.25]]}}, "notes_on_the_results": {"notes": ["Relaxed Nb₂CAs: space group P6_3/mmc, 8 atoms in the primitive cell, 14.26 Å³ per atom, 7.94 g/cm³", "Neighbours: Nb has 3 C at 2.23 Å, 3 As at 2.66 Å and 9 Nb (3 at 2.96 and 6 at 3.33 Å) [NbC₃As₃ octahedron, angles 77 to 97°]. C has 6 Nb at 2.23 Å. As has 6 Nb at 2.66 Å.", "Formation energy: −0.764 eV per atom, from bcc Nb (space group Im-3m), graphite (space group P6_3/mmc) and grey As (space group R-3m).", "Magnetism: no moments. No lower state came from starting with parallel spins.", "Band gap (OFR2): none, so it is a metal. The density of states at the Fermi level, averaged over about 0.1 eV, is 0.36 per eV per atom."]}, "run_times": {"this_calculation": ["VASP, OFR2 single point, 4 runs (8 atoms): from 4.7 min (300 k-points, light settings) to 9.7 min (576 k-points) on 4 vCPUs (AMD EPYC), summing to 31 min.", "The learned potential PET-OMat, finite-difference Hessian to precondition DFT's relaxation, 2 runs (8 atoms): 8 to 11 s each on 4 vCPUs (AMD EPYC).", "VASP, OFR2 relaxation, 2 runs (8 atoms): 5.0 min (243 k-points, 4 steps) and 6.6 min (576 k-points, 3 steps) on 16 vCPUs.", "VASP, OFR2 single point with band energies (8 atoms, 576 k-points, bands at 108 k-points): 5.0 min on 16 vCPUs (AMD EPYC).", "Together these used 6.5 vCPU-hours."]}}